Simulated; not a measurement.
{"formula": "Hf6ZrNb", "space_group": "Amm2", "property": "relaxed structure and formation energy", "method": {"name": "r²SCAN", "program": "dft", "known_error": "On alloys and other crystals with few anions or none in our tests, it missed measured formation enthalpies by 0.05 eV per atom and volumes by 1.5% on average. Its competing phases and elements may have used any of our builds. Put on one zero, their energies agreed within 0.13 meV per atom in nine of ten, but about one magnetic run in fifty ended in another state."}, "notes": ["A learned potential took the relaxation's first steps, and DFT finished it. No distortion of lower symmetry was looked for, except any that an order of spins or orbitals brings, so the crystal may be unstable against one.", "The values with spin–orbit coupling rest on a further run, with no atom moved. All the others leave it out.", "The hull is built from a list of measured and predicted phases of these elements, in the same method. Most of those were relaxed by a learned potential and then loosely by DFT, which in a few left the potential's cell as it was.", "In our tests the cohesive energies of 22 transition metals missed by 0.4 eV per atom on average, and a compound carries its elements' errors in proportion.", "The states at the Fermi level are averaged over about 0.1 eV.", "A label such as Hf1 counts that element's sites, in the structure's order.", "The formation energy is relative to hcp Hf, ω-Zr (lower in r²SCAN than its usual form) and bcc Nb.", "Our list of phases has no other structure of this formula, so none was compared."], "structure": {"cell": {"a": 4.699, "b": 7.892, "c": 9.443}, "sites": [["Hf", "2a", 0, 0, 0], ["Hf", "2a", 0, 0, 0.4436], ["Hf", "4d", 0, 0.2129, 0.7139], ["Hf", "4e", 0.5, 0.2208, 0.9396], ["Zr", "2b", 0.5, 0, 0.2117], ["Nb", "2b", 0.5, 0, 0.6557]], "relaxed_in": "r²SCAN", "before_relaxation": {"source": "a calculated one from the Alexandria database", "space_group": "Amm2", "cell": {"a": 4.696, "b": 7.929, "c": 9.432}, "sites": [["Hf", "2a", 0, 0, 0], ["Hf", "2a", 0, 0, 0.4427], ["Hf", "4d", 0, 0.2133, 0.7135], ["Hf", "4e", 0.5, 0.2215, 0.9399], ["Zr", "2b", 0.5, 0, 0.2117], ["Nb", "2b", 0.5, 0, 0.655]]}}, "values": {"formation_energy_eV_per_atom": 0.08, "energy_above_hull_meV_per_atom": 85, "cohesive_energy_eV_per_atom": 6.21, "band_gap_eV": 0.0, "states_at_fermi_level_per_eV_per_atom": 0.85, "unenhanced_sommerfeld_coefficient_mJ_per_K2_per_mol_of_atoms": 2.01, "density_g_per_cm3": 11.9, "volume_Å3_per_atom": 21.89, "magnetic_order": "none", "formation_energy_with_spin_orbit_eV_per_atom": 0.078, "band_gap_with_spin_orbit_eV": 0.0, "states_at_fermi_level_with_spin_orbit_per_eV_per_atom": 0.85, "dimensions_of_bonding": 3, "is_polar": true, "nearest_neighbours_Å": {"Hf–Nb": 2.94, "Hf–Hf": 2.98, "Hf–Zr": 3.08}, "neighbours": {"Hf1": "8 Hf (4 at 2.98, 2 at 3.04 and 2 at 3.18 Å) and 2 Zr at 3.08 Å", "Hf2": "8 Hf (2 at 3.06, 2 at 3.14 and 4 at 3.22 Å), 2 Nb at 3.09 Å and 2 Zr at 3.21 Å [cuboctahedron]", "Hf3": "2 Nb at 2.94 Å, 9 Hf at 3.04 to 3.54 Å and 2 Zr at 3.26 Å", "Hf4": "9 Hf at 2.98 to 3.54 Å, 2 Nb at 3.00 and 3.20 Å and 2 Zr at 3.08 and 3.10 Å", "Zr": "12 Hf at 3.08 to 3.26 Å [cuboctahedron]", "Nb": "10 Hf at 2.94 to 3.20 Å"}, "shortest_distances_of_other_pairs_Å": {"Zr–Nb": 3.98}, "lowest_mixture_of_other_formulas": [{"formula": "Hf", "share_of_atoms": 0.688}, {"formula": "HfZr2", "space_group": "P6/mmm", "share_of_atoms": 0.188, "formation_energy_eV_per_atom": -0.03, "structure_is_from": "OQMD"}, {"formula": "Nb", "share_of_atoms": 0.125}], "energy_above_that_mixture_meV_per_atom": 85}, "notes_on_the_results": {"notes": ["No lower state came from starting with parallel or opposed spins."]}, "run_times": {"relaxation_and_ground_state": ["The learned potential PET-MAD, first guess at the structure, which DFT may not use (8 atoms): 12 s on 4 vCPUs (AMD EPYC).", "r²SCAN single point, 17 runs (8 atoms): from 21 s (192 k-points, light settings) to 1.7 min (200 k-points, spin-polarised, light settings) on 4 vCPUs (Intel Xeon), summing to 19 min.", "r²SCAN single point, 4 runs (16 atoms, spin-polarised, light settings): from 22 s (96 k-points) to 73 s (112 k-points) on 16 vCPUs, summing to 3.0 min.", "r²SCAN relaxation (8 atoms, 200 k-points, 7 steps): 24 s on 16 vCPUs (Intel Xeon).", "r²SCAN single point with band energies (8 atoms, 250 k-points, bands at 222 k-points): 30 s on 16 vCPUs (Intel Xeon).", "r²SCAN single point with density of states (8 atoms, 90 k-points, 720-point k-mesh for the density of states): 38 s on 4 vCPUs (Intel Xeon).", "r²SCAN+SOC single point with density of states (8 atoms, 90 k-points, 720-point k-mesh for the density of states): 71 s on 16 vCPUs (Intel Xeon).", "Together these used 2.7 vCPU-hours."]}}